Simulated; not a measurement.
{"formula": "Sr2Zn3Al4Si", "space_group": "P-4m2", "property": "relaxed structure and formation energy", "method": {"name": "r²SCAN", "program": "dft", "known_error": "On alloys and other crystals with few anions or none in our tests, it missed measured formation enthalpies by 0.05 eV per atom and volumes by 1.5% on average. Its competing phases and elements may have used any of our builds. Put on one zero, their energies agreed within 0.13 meV per atom in nine of ten, but about one magnetic run in fifty ended in another state."}, "notes": ["A learned potential took the relaxation's first steps, and DFT finished it. No distortion of lower symmetry was looked for, except any that an order of spins or orbitals brings, so the crystal may be unstable against one.", "The hull is built from a list of measured and predicted phases of these elements, in the same method. Most of those were relaxed by a learned potential and then loosely by DFT, which in a few left the potential's cell as it was.", "The states at the Fermi level are averaged over about 0.1 eV.", "A label such as Zn1 counts that element's sites, in the structure's order.", "The formation energy is relative to fcc Sr (ferromagnetic in r²SCAN, unlike the real metal; the moments lower that metal by about 8 meV per Sr atom), hcp Zn, fcc Al and diamond Si.", "Our list of phases has no other structure of this formula, so none was compared."], "values": {"formation_energy_eV_per_atom": -0.294, "energy_above_hull_meV_per_atom": 45, "cohesive_energy_eV_per_atom": 3.0, "band_gap_eV": 0.0, "states_at_fermi_level_per_eV_per_atom": 0.28, "unenhanced_sommerfeld_coefficient_mJ_per_K2_per_mol_of_atoms": 0.65, "density_g_per_cm3": 4.12, "volume_Å3_per_atom": 20.44, "magnetic_order": "none", "dimensions_of_bonding": 3, "is_polar": false, "nearest_neighbours_Å": {"Zn–Al": 2.57, "Al–Si": 2.59, "Sr–Al": 3.3}, "neighbours": {"Sr": "8 Al (4 at 3.30 and 4 at 3.54 Å), 6 Zn (4 at 3.31 and 2 at 3.45 Å) and 2 Si at 3.45 Å", "Zn1": "4 Al at 2.59 Å, 4 Si at 3.05 Å and 4 Sr at 3.45 Å [distorted cuboctahedron]", "Zn2": "5 Al (1 at 2.57 and 4 at 2.63 Å) and 4 Sr at 3.31 Å", "Al1 and Al2": "4 Zn at 2.63 Å, 4 Al at 3.05 Å and 4 Sr at 3.54 Å [distorted cuboctahedron]", "Al3": "3 Zn (1 at 2.57 and 2 at 2.59 Å), 2 Si at 2.59 Å and 4 Sr at 3.30 Å", "Si": "4 Al at 2.59 Å, 4 Zn at 3.05 Å and 4 Sr at 3.45 Å [distorted cuboctahedron]"}, "lowest_mixture_of_other_formulas": [{"formula": "SrZn2Al2", "space_group": "I4/mmm", "share_of_atoms": 0.5, "formation_energy_eV_per_atom": -0.329, "structure_is_by_analogy": true}, {"formula": "SrZnAl2Si", "space_group": "I4mm", "share_of_atoms": 0.5, "formation_energy_eV_per_atom": -0.348, "structure_is_from": "our own calculations"}], "energy_above_that_mixture_meV_per_atom": 45}, "structure": {"cell": {"a": 4.309, "c": 11.008}, "sites": [["Sr", "2g", 0, 0.5, 0.2453], ["Zn", "1a", 0, 0, 0], ["Zn", "2g", 0, 0.5, 0.6369], ["Al", "1c", 0.5, 0.5, 0.5], ["Al", "1d", 0, 0, 0.5], ["Al", "2g", 0, 0.5, 0.87], ["Si", "1b", 0.5, 0.5, 0]], "relaxed_in": "r²SCAN", "before_relaxation": {"source": "a calculated one from the Alexandria database", "space_group": "P-4m2", "cell": {"a": 4.337, "c": 11.078}, "sites": [["Sr", "2g", 0, 0.5, 0.2447], ["Zn", "1a", 0, 0, 0], ["Zn", "2g", 0, 0.5, 0.6379], ["Al", "1c", 0.5, 0.5, 0.5], ["Al", "1d", 0, 0, 0.5], ["Al", "2g", 0, 0.5, 0.8699], ["Si", "1b", 0.5, 0.5, 0]]}}, "notes_on_the_results": {"notes": ["No lower state came from starting with parallel spins."]}, "run_times": {"relaxation_and_ground_state": ["The learned potential PET-MAD, first guess at the structure, which DFT may not use (10 atoms): 10 s on 4 vCPUs (AMD EPYC).", "r²SCAN single point, 5 runs (10 atoms): from 10 s (192 k-points, light settings) to 21 s (432 k-points) on 4 vCPUs (AMD EPYC), summing to 85 s.", "r²SCAN relaxation, 2 runs (10 atoms): 8 s (196 k-points, 5 steps) and 11 s (432 k-points, 4 steps) on 16 vCPUs (AMD EPYC).", "r²SCAN single point with band energies (10 atoms, 256 k-points, bands at 121 k-points): 8 s on 16 vCPUs (AMD EPYC).", "Together these used 14 vCPU-minutes."]}}